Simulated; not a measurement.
{"formula": "PuBr2", "space_group": "P-3m1", "property": "magnetic ground state among collinear orders", "method": {"name": "r²SCAN+rVV10", "program": "dft", "known_error": "On compounds of Ce, Yb and the actinides in our tests, it told rightly whether a magnet has a net moment or is an antiferromagnet in 29 of 41, and gave moments to 30 of 43 that have no magnetic order."}, "notes": ["The moments are spins alone, and a site's is that within a sphere whose radius is about 0.4 of its atom's shortest bond.", "The values with spin–orbit coupling rest on a further run, with no atom moved and the spins started along c. All the others leave it out. A small change in an actinide's spin doesn't show that the coupling matters little.", "The polarisation is averaged over about 0.1 eV.", "A partly filled 5f shell has several states in r²SCAN, and a calculation can end in one that is up to 0.1 eV per atom above the lowest, with another gap and another ranking of the magnetic orders. In our tests, r²SCAN's volumes for metals with moments on plutonium ran from 6% too small to 10% too large. In our tests, r²SCAN put plutonium's dihalides, Pu₂Cl₅ and Pu₂Br₅ 50 to 150 meV per atom below mixtures of the metal and the trihalide. That is doubtful, since a study of the phase diagram of Pu and PuCl₃ found no lower chloride (Los Alamos report LADC-5728).", "The moments on plutonium are the spins alone, without the orbital moment, which opposes the spin and is usually as large or larger. The real moments on plutonium, and their order, may be quite different, and in many such metals they vanish. With five 5f electrons plutonium's real moment is about 1 μB at most, and with six it is zero, so a larger spin here doesn't mean a larger real moment.", "Without a U, r²SCAN+rVV10 can turn an insulating oxide or halide with moments into a metal.", "r²SCAN+rVV10 can give a metal moments that are too large, or that the real one lacks, and can choose the wrong order."], "caution": "Some of these results are doubtful; see the notes after them.", "values": {"magnetic_order": "ferromagnetic", "kind_of_order_is_decided_in_this_method": false, "net_moment_μB_per_formula_unit": 6.0, "magnetisation_T": 0.77, "site_moments_μB": {"Pu": 5.24}, "spin_polarisation_at_fermi_level_percent": 100, "whole_band_gap_of_the_insulating_spin_eV": 4.39, "with_spin_orbit": {"sizes_of_spin_moments_μB": {"Pu": 5.05}, "net_spin_moment_μB_per_formula_unit": 5.86}, "without_it_on_the_same_k_points": {"sizes_of_spin_moments_μB": {"Pu": 5.24}, "net_spin_moment_μB_per_formula_unit": 6.0}, "list_of_orders": [{"order": "parallel spins", "energy_meV_per_magnetic_atom": 0}, {"order": "spins opposed in none of the Pu–Pu pairs at 3.91 Å, none at 6.78 Å and all at 6.89 Å", "energy_meV_per_magnetic_atom": 3.2}, {"order": "spins opposed in 1/3 of the Pu–Pu pairs at 3.91 Å, 2/3 at 6.78 Å and none at 6.89 Å", "energy_meV_per_magnetic_atom": 136}, {"order": "spins opposed in 2/3 of the Pu–Pu pairs at 3.91 Å, 2/3 at 6.78 Å and all at 6.89 Å", "energy_meV_per_magnetic_atom": 216}]}, "structure": {"cell": {"a": 3.907, "c": 6.898}, "sites": [["Pu", "1a", 0, 0, 0], ["Br", "2d", "1/3", "2/3", 0.2762]], "relaxed_in": "r²SCAN+rVV10", "starting_structure": "a calculated one from the Alexandria database"}, "ground_state": {"method": "r²SCAN+rVV10", "program": "dft", "energy_above_hull_meV_per_atom": 37}, "notes_on_the_results": {"notes": ["By their coarse meshes of k-points, the list's energies can be several meV off.", "The magnetic order is undecided, since the lowest states are too close to rank with confidence. One of them has opposed spins and no net moment, and the values are for another.", "This is the lowest state found from 11 collinear starts. The list's distances and energies, per Pu, are from rougher runs with fewer k-points, on the structure relaxed from parallel spins. With the two compared states relaxed and with the full k-points, the best other state lies 3.3 meV per Pu higher. The list leaves out further states, from +217 up.", "It is a half-metal, with its gap in the minority spin. DFT can miss strong correlation in the 5f bands of plutonium, so the real states at the Fermi level may be quite different.", "Spin–orbit coupling takes the ground state's density of states at the Fermi level from 0.41 to 0.17 per eV per atom."]}}